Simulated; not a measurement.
{"material": "amorphous Zr₂Al₂O₇", "defect": "Mg in place of Al", "method": "These results are calculated by density functional theory, in the hybrid HSE06 unless a key names another functional. The film is modelled by 6 periodic cells, with no surface, which were chosen from 8 for a low energy and a wide gap. First the learned potential PET-MAD-S 1.6 quenched them from the melt at about 60 K/ps, with springs to keep hot anions from pairing. r²SCAN then aged each by keeping whichever of over 100 local disturbances lowered it, and r²SCAN+rVV10 relaxed it to zero stress. Plain r²SCAN then relaxed its atoms once more. Each site is a random Al atom of a cell. The film only relaxes about the defect, and isn't melted or annealed with it, so an impurity that was there during growth may be bonded otherwise. Our plane-wave PAW DFT code relaxed each charge at fixed volume and spin, first in r²SCAN (500 eV) from distorted starts and from the neighbouring charges' structures, and then in HSE06 (450 eV) from the best of those, at Γ. Spin–orbit coupling and zero-point motion are left out. Charged cells have Kumagai and Oba's correction, and vertical levels that of Gake et al., both in our own code, with the film's dielectric constants from perturbation theory in r²SCAN, at Γ in one to three of its cells.", "known_error": "In our tests, mostly on vacancies, H and main-group guests in oxides and nitrides, a site's thermodynamic level in HSE06 moved by 0.05 eV in VASP at the same structures (root mean square), by 0.2 in a cell four times as large, and by 0.2 with 60% more starts, which moved a mean of six sites by 0.1. Most hardly moved, and a few by 1 eV or more. Those starts moved HSE06's vertical levels by 0.4 eV, and formation energies in both HSE06 and r²SCAN by 0.2, apart from two sites in Si₃N₄. Where we compared them, HSE06's gaps of such cells lay from about 1.5 eV under measured ones (SiO₂ and AlN) to about 1 over (Nb₂O₅), so whether a level near an edge is in a real film's gap isn't settled.", "check_against_measurements": "In HSE06, eleven vertical levels in amorphous oxides were 0.9 eV from measured absorption, photoemission and detrapping energies (root mean square), which misses our bar of 0.6, though an absorption also has the attraction that these leave out. The error in a change was 1.2 eV, against 2.1 for predicting none. HSE06's thermodynamic levels in two silicate glasses failed against redox potentials in melts: under 80% of pairs were in order, and changes were worse than predicting none. A melt compensates each charge and these cells don't, and the errors follow the defect's charge, by about 1 eV for each unit.", "definitions": "A level is the Fermi level at which two relaxed charges are equal in energy, whatever barrier lies between them. A vertical level keeps the atoms of its first charge, and has no attraction between electron and hole. Each method's edges are its own highest filled and lowest empty levels of the same cell with nothing added. They can be tail states, and they and the film's own traps can lie on the miscoordinated atoms that a fast quench leaves. U is the level at which a charge gains an electron less that at which it loses one. It is given only at sites where every carrier is on or beside the defect, and the spin on the Mg changes in both steps with no bond between anions made or broken, so its mean needn't be the difference of the mean levels. A carrier counts as spread if under about half of it lies in a sphere of 15 atoms' volume. So small a cell can't hold a shallow, hydrogen-like state. A state with no unpaired electron is spin-restricted. Each method has its own state of each charge, which is the lowest that it found, except that one with a spread carrier has to be 0.7 eV lower to count, and one with a carrier trapped elsewhere 0.5 eV. Charges that weren't tried can be lower, as the film itself can trap further carriers. A bond is any contact within 0.45 Å of the covalent radii's sum that no third atom bridges at over 80°. Formation energies have the Fermi level at the method's own valence edge, and exchange atoms with hcp Mg and fcc Al. They leave out what the glass itself gained, where undoing the defect shows a gain. If the Mg held all the change, its formal valence would be the charge plus 3. An atom's spin or share is that in its Voronoi cell.", "charges_tried": ["0", "−1"], "site": "5 of 6", "place_angstrom": [2.63, 1.6, 0.32], "bonds_of_the_Al_that_was_there_in_r2scan": "O at 1.75, O at 1.80, O at 1.81, O at 1.83, O at 1.94 Å", "the_host_cells_atoms_by_number_of_bonds_in_r2scan": {"Al": {"4": 6, "5": 8, "6": 6}, "O": {"2": 1, "3": 45, "4": 22, "5": 2}, "Zr": {"5": 1, "6": 5, "7": 12, "8": 2}}, "structure_before_relaxing_made_from_the_r2scan_host": {"lattice_angstrom": [[10.869, -0.009, 0.049], [-0.009, 10.993, -0.006], [0.049, -0.006, 10.431]], "positions_angstrom": {"Al1": [4.54, 2.2, 2.85], "Al2": [7.23, 6.58, 1.4], "Al3": [8.77, 4.85, 7.53], "Al4": [7.01, 7.08, 8.87], "Al5": [2.07, 6.8, 0.19], "Al6": [7.71, 7.57, 6.02], "Al7": [2.4, 2.73, 5.15], "Al8": [10.61, 6.17, 1.85], "Al9": [3.78, 3.19, 8.09], "Al10": [0.81, 1.35, 6.95], "Al11": [2.2, 9.69, 9.17], "Al12": [6.32, 4.21, 2.94], "Al13": [1.89, 7.08, 7.37], "Al14": [0.9, 4.27, 7.18], "Al15": [6.48, 4.08, 9.86], "Al16": [10.73, 0.27, 9.33], "Al17": [9.0, 5.16, 4.29], "Al18": [6.86, 0.26, 3.56], "Al19": [4.09, 6.06, 8.89], "O20": [10.3, 10.08, 3.22], "O21": [1.22, 5.75, 6.29], "O22": [7.69, 0.36, 1.95], "O23": [5.91, 7.18, 5.48], "O24": [10.47, 1.78, 8.33], "O25": [1.42, 1.98, 3.73], "O26": [4.53, 3.98, 2.56], "O27": [4.63, 10.39, 7.67], "O28": [9.18, 8.86, 5.87], "O29": [0.25, 7.78, 7.9], "O30": [10.21, 2.39, 2.43], "O31": [8.55, 1.32, 4.14], "O32": [1.42, 8.1, 5.55], "O33": [4.32, 8.1, 2.23], "O34": [5.29, 10.44, 3.0], "O35": [7.63, 3.9, 8.44], "O36": [5.32, 7.36, 8.68], "O37": [1.88, 6.07, 2.02], "O38": [0.51, 9.73, 10.02], "O39": [10.82, 4.63, 1.04], "O40": [3.54, 6.63, 4.18], "O41": [6.42, 0.64, 5.35], "O42": [9.19, 2.91, 10.43], "O43": [3.74, 6.48, 6.97], "O44": [0.26, 7.19, 0.34], "O45": [8.87, 6.48, 2.0], "O46": [2.47, 8.55, 0.35], "O47": [7.41, 9.53, 4.18], "O48": [6.85, 8.86, 7.02], "O49": [2.08, 10.28, 2.38], "O50": [0.95, 1.31, 10.34], "O51": [6.52, 2.17, 9.91], "O52": [3.2, 10.86, 10.04], "O53": [3.78, 2.18, 9.52], "O54": [10.35, 4.6, 8.26], "O55": [3.42, 3.81, 6.41], "O56": [3.84, 1.22, 1.6], "O57": [3.95, 1.98, 4.45], "O58": [6.32, 2.14, 3.16], "O59": [8.75, 4.31, 5.85], "O60": [2.49, 1.23, 6.31], "O61": [0.74, 2.95, 6.05], "O62": [5.01, 1.94, 7.36], "O63": [8.09, 3.92, 3.42], "O64": [10.67, 5.2, 3.64], "O65": [2.02, 3.2, 0.94], "O66": [2.32, 4.39, 4.16], "O67": [6.96, 5.92, 10.2], "O68": [0.12, 7.64, 2.97], "O69": [9.61, 9.98, 8.11], "O70": [7.2, 0.06, 8.56], "O71": [9.12, 0.4, 10.19], "O72": [4.91, 4.48, 8.81], "O73": [3.83, 6.16, 0.27], "O74": [8.26, 1.65, 6.8], "O75": [1.89, 3.52, 8.45], "O76": [9.44, 9.06, 1.13], "O77": [2.25, 6.23, 8.94], "O78": [1.17, 10.76, 7.96], "O79": [8.04, 6.51, 7.5], "O80": [5.61, 10.26, 0.19], "O81": [6.89, 3.91, 1.23], "O82": [6.0, 4.2, 4.88], "O83": [10.73, 0.31, 5.83], "O84": [6.07, 6.02, 2.65], "O85": [2.76, 8.61, 7.89], "O86": [4.41, 9.47, 5.24], "O87": [7.09, 8.33, 1.95], "O88": [8.47, 6.82, 4.56], "O89": [7.97, 8.31, 9.63], "Zr90": [5.14, 0.71, 9.17], "Zr91": [10.55, 0.92, 3.88], "Zr92": [4.37, 0.57, 5.95], "Zr93": [3.9, 10.02, 1.46], "Zr94": [7.96, 10.5, 6.7], "Zr95": [8.28, 1.89, 8.83], "Zr96": [4.37, 5.26, 5.45], "Zr97": [0.68, 9.19, 1.63], "Zr98": [0.15, 9.37, 6.51], "Zr99": [9.99, 8.29, 9.5], "Zr100": [1.05, 3.66, 2.59], "Zr101": [7.61, 10.09, 0.36], "Zr102": [0.35, 3.29, 9.92], "Zr103": [8.88, 8.44, 3.13], "Zr104": [4.71, 8.46, 6.99], "Zr105": [7.42, 2.65, 5.23], "Zr106": [8.27, 2.4, 1.75], "Zr107": [3.98, 5.94, 2.19], "Zr108": [5.53, 8.5, 3.76], "Zr109": [1.43, 6.46, 4.34], "Mg110": [2.63, 1.6, 0.32]}}, "gap_in_hse06_ev": 4.98, "gap_in_r2scan_ev": 3.8, "levels": [{"charges": "0/−1", "above_valence_edge_in_hse06_ev": 1.1, "below_conduction_edge_in_hse06_ev": 3.88, "above_valence_edge_in_r2scan_ev": 0.37, "notes_on_hse06": ["Here the spin changes on the atoms beside the Mg, and hardly on the Mg itself."]}], "vertical_levels": [{"from_charge": "0", "to_charge": "−1", "above_valence_edge_in_hse06_ev": 2.78, "below_conduction_edge_in_hse06_ev": 2.19}], "states_in_hse06": [{"charge": "0", "unpaired_electrons": 1, "carriers": "on or beside the defect", "lowest_of_the_charges_tried_at_fermi_levels": "below 1.10 eV", "formation_energy_in_r2scan_ev": 3.9, "bonds_of_the_added_Mg": "O at 1.93, O at 1.95, O at 1.95, O at 2.07, O at 2.10, O at 2.32 Å", "atoms_with_most_spin": [{"atom": "O53", "spin": 0.83, "from_the_added_atom_angstrom": 2.1, "bonds": "Al at 1.83, Mg at 2.07, Zr at 2.16 Å"}], "other_minima": [{"uncorrected_energy_over_this_in_hse06_ev": 0.2, "unpaired_electrons": 1}], "unpaired_electrons_tried_in_either_method": [1], "starts": {"HSE06": 4, "r²SCAN": 8}, "largest_force_ev_per_angstrom": 0.018, "relaxed_positions_of_atoms_that_moved_over_0.15_angstrom": {"O23": [5.98, 7.3, 5.42], "O49": [2.07, 10.53, 2.03], "O50": [0.68, 1.29, 10.39], "O52": [3.31, 10.84, 9.9], "O56": [4.1, 1.18, 1.64], "O60": [2.39, 1.11, 6.18], "O62": [4.77, 1.87, 7.43], "O70": [7.12, 0.16, 8.33], "O71": [9.0, 0.25, 10.07], "Zr94": [7.95, 10.56, 6.56], "Zr96": [4.19, 5.11, 5.38], "Zr101": [7.65, 10.03, 0.52], "Mg110": [2.43, 1.38, 0.66]}}, {"charge": "−1", "unpaired_electrons": 0, "lowest_of_the_charges_tried_at_fermi_levels": "above 1.10 eV", "formation_energy_in_r2scan_ev": 4.27, "correction_included_in_hse06_ev": 0.1, "bonds_of_the_added_Mg": "O at 1.90, O at 1.93, O at 1.94, O at 1.95, O at 2.07 Å", "unpaired_electrons_tried_in_either_method": [0], "starts": {"HSE06": 1, "r²SCAN": 7}, "largest_force_ev_per_angstrom": 0.011, "relaxed_positions_of_atoms_that_moved_over_0.15_angstrom": {"O50": [0.76, 1.31, 10.39], "O52": [3.3, 10.74, 10.0], "O56": [4.01, 1.16, 1.66], "Zr96": [4.25, 5.16, 5.41]}}]}